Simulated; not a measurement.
{"formula": "ZnIn2Te4", "space_group": "I-4", "property": "the gap's shift by zero-point motion and by warming, and its slope", "method": {"name": "the gap with temperature, starting from the crystal as relaxed in r²SCAN+rVV10", "program": "VASP 6.6.1; our DFT code; the learned potential PET-OMAD; the learned potential PET-MAD", "settings": {"functional": "r2SCAN"}, "run_in": "r²SCAN", "by_quantity": ["band gap: r²SCAN+rVV10's gap plus its shift to 300 K, by r²SCAN's harmonic phonons, and in part a learned potential's expansion of a structure that it relaxed and DFT didn't", "slope of the gap with temperature, zero-point shift of the gap: r²SCAN's harmonic phonons, and in part a learned potential's expansion of a structure that it relaxed and DFT didn't"], "in_general": "Second-order perturbation theory (Allen, Heine and Cardona, non-adiabatic) shifts the ground state's band edges by PBEsol's or r²SCAN's harmonic phonons, corrected for long polar waves. Thermal expansion comes from a learned potential, which relaxes the crystal itself, and its effect from the ground state's method. Anharmonicity, spin–orbit coupling and excitons are omitted. PBE's zero-point shifts mostly lie within 25% of measured ones (Miglio and others, 2020), and slopes are usually too gentle. A run that names no functional takes r²SCAN where the tool allows that for the crystal, and otherwise PBEsol. In our tests on 15 crystals, r²SCAN's zero-point shifts were 40% over measured ones at the median. PBEsol's shifts are ABINIT's or Quantum ESPRESSO 7.5's, with our own pseudopotentials. r²SCAN's are VASP's, from displaced supercells. Our scripts join the sums and work out α, the expansion, supercells' force constants and, outside ABINIT, the longest waves."}, "values": {"zero-point_shift_of_the_gap_with_r²SCAN's_phonons_in_meV": -48, "shift_of_the_gap_at_300_K_from_the_static_crystal's_with_r²SCAN's_phonons_in_meV": -184, "change_of_the_gap_with_temperature_near_300_K_with_r²SCAN's_phonons_in_meV/K": -0.562, "change_of_the_gap_with_temperature_near_300_K_at_a_fixed_lattice_with_r²SCAN's_phonons_in_meV/K": -0.474, "zero-point_shift_of_the_gap_at_a_fixed_lattice_with_r²SCAN's_phonons_in_meV": -41, "shift_of_the_gap_at_300_K_at_a_fixed_lattice_with_r²SCAN's_phonons_in_meV": -158, "band_gap_at_300_K_with_r²SCAN's_phonons_in_eV": 1.19, "Fröhlich_coupling_α_of_the_more_strongly_coupled_carrier_with_r²SCAN's_phonons": 0.5}, "structure": {"cell": {"a": 6.157, "c": 12.335}, "sites": [["Zn", "2a", 0, 0, 0], ["In", "2b", 0, 0, 0.5], ["In", "2c", 0, 0.5, 0.25], ["Te", "8g", 0.2134, 0.2648, 0.8676]], "relaxed_in": "r²SCAN+rVV10", "starting_structure": "a calculated one from the Materials Project"}, "notes_on_the_results": {"notes": ["The gap with temperature, by the non-adiabatic theory of Allen, Heine and Cardona in VASP, with r²SCAN's electrons and harmonic phonons in the ground state's own cell. Between the ground state's band edges this calculation has a gap of 1.38 eV.", "At a fixed lattice, zero-point motion moves the valence edge (at Γ) by +19 meV and the conduction edge (at Γ) by −22, and so the gap by −41. At 300 K these are +62, −96 and −158 meV.", "For comparison, the long-range field of polar phonons alone would bind a hole by 10 meV (α = 0.5, with ⟨√m⟩² = 0.44 electron masses), and an electron by 6 meV (α = 0.28, with ⟨√m⟩² = 0.14 electron masses). That is Fröhlich's αħω, with ε∞ = 8.7, ε₀ = 11.6 and a mean polar phonon of 21 meV. The Born charges and ε∞ are by perturbation theory in our DFT code, with r²SCAN.", "The phonons' mean energy is 14 meV. The atoms' root mean square displacements along one axis at 0 and 300 K are, in pm: Zn 5.1 and 13.1; In 4.3 and 12.4; Te 4.2 and 11.8.", "The thermal expansion is by the quasi-harmonic approximation to first order, in the learned potential PET-OMAD, on a structure that the potential relaxed and DFT didn't. Put on the ground state's own cell, it changes the volume by +0.36% at 0 K and +1.34% at 300 K, by which temperature it has changed a by +0.24% and c by +0.85%. In r²SCAN+rVV10 that moves the gap by −6 and −26 meV, with a slope of −0.088 meV/K near 300 K. A second learned potential, PET-MAD, gives its own expansion, likewise of a structure that it relaxed, by which the gap in r²SCAN+rVV10 moves by −5 and −16 meV, with a slope of −0.051 meV/K. Such potentials' expansions are typically 10 to 20% off measurement, and they often err on which axis expands more.", "In all, the gap lies −48 meV from the static crystal's at 0 K, and −184 meV at 300 K. Near 300 K it changes by −0.562 meV/K: −0.474 by vibrations and −0.088 by expansion. With r²SCAN+rVV10's static gap of 1.37 eV, that leaves 1.19 eV at 300 K.", "The phonons were calculated in one supercell, of 56 atoms and with one wave vector for its electrons, and interpolated to a mesh of 16×16×16, with a correction for longer polar waves. Halving that mesh moves the shifts at 0 and 300 K by 7 and 1 meV, and the slope by 0.03 meV/K. The interpolation has the atoms' dipoles but not their quadrupoles, which overstates the piezoelectric coupling to sound, and can steepen the gap's fall by a few hundredths of a meV/K. Spin–orbit coupling is left out, which with Te can change an edge and its shift."], "on_the_method": {"caveats": ["A second learned potential, PET-MAD, gives its own expansion, likewise of a structure that it relaxed, by which the gap in r²SCAN+rVV10 moves by −5 and −16 meV, with a slope of −0.051 meV/K. Such potentials' expansions are typically 10 to 20% off measurement, and they often err on which axis expands more."]}}, "run_times": {"this_calculation": ["Our DFT code, r²SCAN single point (7 atoms, 5×5×5 k-mesh): 23 s on 4 vCPUs (Intel Xeon).", "Our DFT code, r²SCAN DFPT permittivity and Born charges with their ground state (7 atoms, 5×5×5 k-mesh, 9×9×9 k-mesh for the density and further k-points of its own for the field's response): 2.9 min on 4 vCPUs (Intel Xeon 6975P-C).", "The learned potential PET-OMAD, relaxation, and quasi-harmonic phonons in supercells (7-atom unit cell): 1.8 min on 4 vCPUs (AMD EPYC).", "Our DFT code, r²SCAN+rVV10 single point, 7 runs (7 atoms, 200 k-points): 35 to 40 s each on 4 vCPUs (Intel Xeon), summing to 4.4 min.", "Our DFT code, r²SCAN+rVV10 single point with band energies, 10 runs (7 atoms, 36 k-points): from 9 s (bands at 11 k-points) to 36 s (bands at 37 k-points) on 4 vCPUs, summing to 4.6 min.", "The learned potential PET-MAD, relaxation, and quasi-harmonic phonons in supercells (7-atom unit cell): 2.0 min on 4 vCPUs (AMD EPYC)."]}}